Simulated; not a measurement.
{"material": "amorphous Hf₆₂Si₃₈ oxynitride with 27% N", "family": "amorphous high-κ oxides", "design": {"base": "Hf", "second": "Si", "second_percent": 38, "third": null, "third_percent": 0, "fourth": null, "fourth_percent": 0, "nitrogen": 27}, "nominal_atomic_percent": {"Hf": 22.45, "N": 17.22, "O": 46.57, "Si": 13.76}, "method": "One cell of this glass, which learned potentials quenched from the melt and DFT then relaxed. One cell's values scatter about the glass's. Springs kept the hot anions from pairing. So fast a quench leaves more disorder than a real glass has, and the composition may really crystallise or unmix. VASP then calculated the cells in r²SCAN+rVV10 at one k-point, without spin. A cell counts as relaxed if no force is over 0.15 eV/Å. A learned potential proposes how the ions follow a strain or a field, and directions in which it slides are pinned. That can leave one cell's modulus a fifth too high. The moduli are Voigt's averages, an upper bound. Neighbours are counted within 1.32 times the cation's usual distance to its three nearest anions, and their means are over the cations. The mean bond length averages each kind of bond's median. The formation energy is from the elements' crystals and molecules, whose runs had their own cutoff and k-meshes, with no correction. The electrons' responses are plain r²SCAN's. The spectrum is of independent electrons on a finer mesh, with the empty bands raised by HSE06's shift. Tauc's line is fitted where α is 30,000 to 200,000 per cm, and no gap is given where it ends well below the cells' lowest transitions. The index is at 633 nm, from ε∞ in a finite field, with that spectrum's dispersion.", "check_against_measurements": {"summary": "Against measurements on dense films and bulk glasses of oxides and oxynitrides, this method's mean error, and its root-mean-square error in a change, were: density 1% low and 5% (45 cases); Young's modulus 18% low and 21% (29 cases); index 1% high and 3% (34 cases); dielectric constant κ 3% low and 37% (76 cases); Tauc gap 13% low and 23% (31 cases, and 1 with no value). Over amorphous materials of all sorts, they were 1% high and 2% for 50 bond lengths, and 1% high and 13% for 53 coordination numbers. No formation energy or thermal conductivity was compared.", "properties": {"density": {"bar": "met", "least_change_taken_as_resolved": "12%"}, "Young's modulus": {"bar": "missed, with an error in a change of 21% (23% among films), against a bar of 11% and 64% for predicting no change", "least_change_taken_as_resolved": "26%"}, "refractive index": {"bar": "missed, with an error in a change of 4.1% among films, against a bar of 3.5% and 19% for predicting no change", "least_change_taken_as_resolved": "7%"}, "dielectric constant κ": {"bar": "missed, with an error in a change of 37% (45% among films), against a bar of 15% and 90% for predicting no change", "least_change_taken_as_resolved": "57%"}, "Tauc gap": {"bar": "missed, with an error in a change of 23%, against a bar of 9% and 39% for predicting no change", "least_change_taken_as_resolved": "26%"}, "mean bond length": {"bar": "missed, with an error in a change of 2.7% among films, against a bar of 2% and 22% for predicting no change", "least_change_taken_as_resolved": "4%"}, "mean coordination number": {"bar": "missed, with an error in a change of 13% (15% among films), against a bar of 10% and 69% for predicting no change", "least_change_taken_as_resolved": "17%"}}}, "atoms_in_the_cell": {"Hf": 23, "N": 18, "O": 47, "Si": 14}, "density_g_per_cm3": 7.446, "youngs_modulus_gpa": 161.239, "mean_coordination": 5.459, "mean_bond_length_angstrom": 2.009, "formation_energy_ev_per_atom": -2.84, "static_dielectric_constant": 17.553, "refractive_index": 2.11, "tauc_gap_ev": 3.899, "bulk_modulus_gpa": 132.098, "shear_modulus_gpa": 62.179, "electronic_dielectric_constant": 4.285, "hse06_gap_between_levels_at_gamma_ev": 3.821, "failures": [], "structure_from_the_learned_potential": {"cubic_cell_side_angstrom": 10.716, "positions_angstrom": {"Hf": [[9.214, 2.036, 10.549], [10.359, 9.435, 3.083], [7.573, 0.832, 5.308], [3.745, 2.275, 4.351], [3.077, 5.97, 7.2], [1.367, 6.315, 9.911], [5.299, 8.082, 6.352], [0.7, 1.065, 5.336], [2.624, 10.359, 7.149], [7.427, 4.903, 0.647], [5.991, 0.25, 8.636], [9.725, 7.191, 8.0], [9.697, 2.803, 3.006], [4.198, 4.248, 1.474], [1.97, 8.001, 4.71], [0.363, 4.838, 6.358], [9.46, 10.338, 7.907], [0.965, 9.975, 10.146], [3.821, 2.809, 7.59], [10.291, 6.204, 3.276], [2.725, 7.737, 1.676], [6.496, 1.924, 2.379], [1.76, 1.184, 2.158]], "N": [[0.096, 2.225, 1.21], [5.659, 1.156, 4.227], [3.482, 6.868, 9.235], [4.565, 6.272, 5.753], [4.366, 2.079, 2.073], [4.238, 8.713, 0.449], [0.782, 0.472, 7.864], [9.075, 5.606, 6.855], [8.87, 5.976, 1.727], [6.871, 9.544, 10.458], [0.934, 6.146, 7.911], [9.094, 8.831, 1.364], [0.847, 7.707, 2.794], [2.809, 1.326, 5.974], [9.627, 10.707, 10.122], [5.318, 8.894, 8.51], [0.99, 9.767, 4.882], [4.312, 4.695, 8.212]], "O": [[8.134, 8.464, 8.538], [0.872, 10.18, 1.594], [6.224, 3.925, 1.932], [5.389, 5.388, 0.092], [4.335, 4.407, 3.659], [9.932, 6.857, 10.067], [7.933, 2.238, 3.834], [10.26, 2.66, 9.036], [8.47, 3.221, 1.419], [4.802, 3.376, 5.789], [0.305, 2.799, 6.594], [2.121, 2.732, 8.633], [2.702, 9.513, 9.062], [5.018, 9.432, 4.964], [0.649, 4.649, 10.619], [7.89, 0.753, 1.215], [7.132, 7.764, 5.754], [6.181, 6.607, 8.655], [7.846, 3.206, 6.772], [5.685, 10.084, 2.324], [7.465, 7.045, 10.638], [6.82, 4.893, 5.03], [5.84, 2.382, 8.228], [0.9, 6.232, 5.001], [9.45, 4.293, 4.681], [10.328, 0.905, 3.486], [7.773, 3.747, 9.622], [4.224, 3.054, 10.414], [3.026, 8.355, 6.545], [1.418, 8.115, 0.105], [9.256, 7.717, 4.107], [4.136, 0.677, 8.054], [2.578, 0.835, 0.27], [8.208, 9.893, 4.388], [2.375, 4.327, 6.382], [9.477, 8.709, 6.487], [0.285, 4.413, 2.575], [3.465, 7.959, 3.455], [0.073, 8.899, 8.614], [6.975, 10.578, 6.942], [2.35, 3.305, 1.538], [3.292, 0.137, 3.386], [1.64, 2.311, 3.882], [7.952, 1.348, 8.804], [5.181, 0.598, 0.01], [2.843, 5.879, 1.103], [9.423, 0.792, 6.183]], "Si": [[4.831, 10.439, 3.73], [8.4, 10.064, 0.448], [8.955, 7.284, 0.665], [8.437, 8.499, 5.248], [0.865, 3.75, 1.173], [8.206, 4.581, 5.839], [5.154, 4.844, 5.063], [3.912, 8.5, 9.483], [0.739, 2.184, 8.083], [5.466, 9.796, 0.735], [3.974, 1.673, 0.441], [6.791, 8.048, 9.359], [4.883, 5.797, 9.292], [7.381, 2.839, 8.306]]}}, "structure_relaxed_by_dft": {"cubic_cell_side_angstrom": 10.706, "positions_angstrom": {"Hf": [[9.194, 2.045, 10.543], [10.342, 9.428, 3.094], [7.56, 0.842, 5.314], [3.72, 2.284, 4.366], [3.063, 5.957, 7.18], [1.369, 6.312, 9.902], [5.299, 8.071, 6.363], [0.689, 1.055, 5.331], [2.605, 10.338, 7.138], [7.418, 4.897, 0.661], [5.991, 0.265, 8.63], [9.719, 7.182, 7.993], [9.696, 2.79, 2.998], [4.188, 4.248, 1.465], [1.993, 7.98, 4.702], [0.362, 4.817, 6.344], [9.433, 10.317, 7.895], [0.96, 9.969, 10.139], [3.815, 2.8, 7.595], [10.299, 6.184, 3.285], [2.718, 7.747, 1.676], [6.482, 1.922, 2.373], [1.773, 1.166, 2.162]], "N": [[0.097, 2.211, 1.203], [5.655, 1.169, 4.232], [3.474, 6.871, 9.224], [4.551, 6.272, 5.729], [4.36, 2.07, 2.057], [4.228, 8.722, 0.451], [0.777, 0.476, 7.866], [9.066, 5.607, 6.829], [8.879, 5.963, 1.732], [6.87, 9.531, 10.46], [0.924, 6.131, 7.901], [9.075, 8.819, 1.387], [0.857, 7.706, 2.808], [2.797, 1.355, 5.986], [9.614, 10.692, 10.111], [5.315, 8.892, 8.519], [1.002, 9.746, 4.914], [4.294, 4.696, 8.201]], "O": [[8.132, 8.458, 8.542], [0.883, 10.157, 1.596], [6.211, 3.924, 1.938], [5.382, 5.386, 0.09], [4.319, 4.407, 3.641], [9.93, 6.857, 10.067], [7.938, 2.218, 3.819], [10.238, 2.671, 9.028], [8.453, 3.222, 1.416], [4.798, 3.382, 5.789], [0.301, 2.788, 6.591], [2.115, 2.733, 8.635], [2.697, 9.514, 9.044], [5.011, 9.453, 5.002], [0.66, 4.638, 10.596], [7.891, 0.76, 1.219], [7.107, 7.753, 5.725], [6.168, 6.609, 8.635], [7.841, 3.193, 6.748], [5.679, 10.087, 2.333], [7.452, 7.029, 10.635], [6.812, 4.875, 5.001], [5.836, 2.383, 8.21], [0.921, 6.216, 4.997], [9.446, 4.281, 4.663], [10.332, 0.883, 3.478], [7.763, 3.758, 9.61], [4.229, 3.05, 10.378], [3.027, 8.322, 6.549], [1.423, 8.117, 0.1], [9.25, 7.702, 4.092], [4.138, 0.67, 8.031], [2.575, 0.826, 0.259], [8.209, 9.892, 4.384], [2.374, 4.309, 6.37], [9.447, 8.696, 6.48], [0.29, 4.403, 2.558], [3.489, 8.009, 3.437], [0.078, 8.888, 8.595], [7.003, 10.549, 6.954], [2.356, 3.289, 1.527], [3.288, 0.16, 3.407], [1.623, 2.306, 3.874], [7.939, 1.355, 8.798], [5.188, 0.603, 0.004], [2.843, 5.881, 1.115], [9.415, 0.79, 6.173]], "Si": [[4.828, 10.437, 3.746], [8.4, 10.053, 0.453], [8.947, 7.274, 0.676], [8.42, 8.485, 5.229], [0.871, 3.733, 1.159], [8.198, 4.579, 5.818], [5.143, 4.84, 5.042], [3.905, 8.504, 9.478], [0.731, 2.183, 8.084], [5.469, 9.791, 0.741], [3.971, 1.673, 0.427], [6.784, 8.043, 9.36], [4.871, 5.795, 9.281], [7.376, 2.849, 8.294]]}}, "run_times": ["melt and quench on the learned potential PET-MAD-S 1.6 (with VASP's single points, to correct its pressure), 6 runs (97 to 105 atoms): 3,167 to 5,282 s each on 4 vCPUs (AMD EPYC, Intel Xeon).", "r²SCAN+rVV10 relaxation in VASP, 6 runs (97 to 105 atoms): 215 to 922 s each on 16 vCPUs (AMD EPYC).", "r²SCAN response to a field in VASP, 4 runs (97 to 105 atoms): 958 to 2,479 s each on 16 vCPUs (AMD EPYC, Intel Xeon).", "r²SCAN+rVV10 force constants in VASP, 4 runs (97 to 105 atoms): 517 to 1,013 s each on 16 vCPUs (AMD EPYC, Intel Xeon).", "r²SCAN+rVV10 elastic constants in VASP, with no result: 1,484 s on 16 vCPUs (AMD EPYC).", "HSE06 levels in VASP, 4 runs (97 to 105 atoms): 152 to 248 s each on 16 vCPUs (AMD EPYC, Intel Xeon).", "r²SCAN optical spectrum in VASP, 4 runs (97 to 105 atoms): 465 to 785 s each on 16 vCPUs (AMD EPYC).", "r²SCAN+rVV10 elastic constants in VASP, 5 runs (97 to 105 atoms): 934 to 1,368 s each on 16 vCPUs (AMD EPYC, Intel Xeon)."]}